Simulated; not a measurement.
{"formula": "CuBSeS", "space_group": "I2_12_12_1", "property": "second-order optical susceptibility", "method": {"name": "r²SCAN perturbation theory to third order, for the electrons at low frequency with the ions held", "program": "The DFT code, with our own scripts for the figures over directions", "known_error": "In our tests on 17 crystals with gaps over 1.5 eV in r²SCAN, a main entry was typically 15% from the one measured with infrared light and at worst 3 times it, in NaNO₂, and small entries were far rougher."}, "notes": ["The response has local fields but no excitons, and keeps r²SCAN's own gap, which is about 1.8 eV on its k-mesh, though a mesh can miss the band edges.", "d is half of χ⁽²⁾, in Voigt's notation with x, y and z along a, b and c. Symmetry, and Kleinman's at low frequency, gives the entries that aren't listed, and all change sign in the inverted crystal.", "A powder's d is Kurtz and Perry's root mean square over orientations, which ignores phase matching. The largest d is a size, without its sign.", "Copper's filled 3d levels lie too high in r²SCAN, which often makes the gap far too narrow, so the electrons' response may be several times too large.", "The remaining notes are on the crystal's structure and ground state.", "r²SCAN puts Cu's and Ag's filled d levels too high, so such a compound's gap is typically 0.6 to 1.1 eV too narrow, and can close."], "structure": {"cell": {"a": 5.032, "b": 5.237, "c": 9.355}, "sites": [["Cu", "4c", 0, 0.25, 0.1079], ["B", "4c", 0, 0.25, 0.6181], ["Se", "4a", 0.2905, 0, 0.25], ["S", "4b", 0.25, 0.5593, 0]], "relaxed_in": "r²SCAN", "starting_structure": "a calculated one from the Open Quantum Materials Database"}, "values": {"powder_d_pm_per_V": 10.7, "largest_d_with_pump_and_harmonic_polarised_alike_pm_per_V": 14.6, "light_polarised_for_that_d": "at θ = 55° from z and φ = 45° from x", "d_pm_per_V": {"d14": -12.6}, "refractive_indices_for_light_polarised": {"along a": 2.86, "along b": 2.928, "along c": 2.881}, "miller_ratio_pm_per_V": 0.027}, "ground_state": {"method": "r²SCAN", "program": "dft", "energy_above_hull_meV_per_atom": 37, "magnetic_order": "none"}, "notes_on_the_results": {"notes": ["Miller's ratio is the powder's d over the cube of the mean linear susceptibility. The run bounds its own numerical error at 0.01 pm/V in an entry of d."]}, "run_times": {"this_property": ["r²SCAN DFPT Raman tensors and χ⁽²⁾ with their ground state (8 atoms, 5×5×5 k-mesh, 7×7×7 k-mesh for the density and further k-points of its own for the field's response): 87 s on 16 vCPUs (AMD EPYC)."]}}